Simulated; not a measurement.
{"subject": "A step of wet etching: the Si–N bond of SiCl(OH)₂–NHSiH₃, attacked in water by HO₂⁻, keeping its O–O bond, with 3 further water molecules", "context": "The cluster is a free molecule that stands for one site of nitride with leftover Cl, with no lattice to hold it. The etchant is met in the SC-1 clean. Clusters and etchants are crossed systematically, so this needn't be a workable etch, and one step's rate isn't a film's etch rate.", "cluster_smiles": "O[Si:1](O)(Cl)[NH:2][SiH3]", "etchant_smiles": "[O-:3]O", "numbered_atoms": "1 is the centre, 2 leaves it, and 3 or an atom like it attacks. Protons on N, O, S and halogens are free to move, so the names are of the starting forms.", "total_charge": -1, "method": {"search": "A learned potential (OrbMol-v2), with a correction for the solvent that we fitted to DFT, searched at random for the complexes, intermediates and saddles, with protons passing directly or by way of the other molecules. It kept only paths on which the named etchant breaks the named bond, though a water may bind the centre too, and which leave the cluster's other bonds whole. So an attack by another of the molecules, on another bond or on a capping group may be faster. Most of that search ran on a quicker network that we taught to copy the potential, which then refined the lowest. All structures are closed shells, so no path by way of radicals, or of the solid's own electrons and holes, was searched.", "structures_and_vibrations": "B3LYP-D4 in PySCF, in a C-PCM continuum of water with SMD's radii (but at least 2 Å for metals), then converged the lowest candidates, followed each saddle downhill to both its ends by relaxations in short steps, and gave the vibrations, by differences of its forces. Its basis is def2-SVP on H to F, and def2-TZVP on heavier atoms without the main groups' f functions, with diffuse functions on N, chalcogens and halogens. Every structure, vibration and energy here is from DFT or beyond. ", "energies": "Final energies are single points by PySCF, in the def2-TZVPD basis with density fitting, in SMD's continuum of water at 25 °C, with SMD18's radii for Br and I and at least 2 Å for each metal. Elements past Kr have def2's scalar-relativistic core potentials, and there is no other relativity, no spin–orbit coupling and no counterpoise correction. The second continuum is C-PCM, with 1.2 times the van der Waals radii (1.32 Å for H, and at least 2.4 Å for metals) and no surface tensions. The values in a vacuum are on the same structures. There most ions with two or more negative charges don't bind their last electrons, which only the basis holds in. CCSD(T) is a composite estimate of its basis limit in a vacuum, with ωB97M-V's solvation energy added: Hartree–Fock in quadruple zeta, MP2's correlation extrapolated from triple and quadruple zeta (both by PySCF), and Psi4's DLPNO-CCSD(T) less its local MP2 in triple zeta, with its normal cut-offs, but for a tight one on pairs and looser ones on triples. The bases are jun-cc-pV(n+d)Z for H, B to F and Al to Cl, cc-pwCVnZ for the d block, and aug-cc-pwCVnZ less its highest diffuse shell for the heavier p block, with core potentials from Cu on. The d block's outer cores and the heavier p block's d shells are correlated, and other cores are frozen. On 14 small reactions of ours, the local approximation was 0.014 eV (0.6% of their mean size) from canonical CCSD(T) on average, and at most 0.04 eV (3%), and bound every complex a little too weakly.", "charges_and_bond_orders": "Charges, Wiberg's bond orders (both in intrinsic atomic orbitals) and frontier levels are ωB97M-V's in SMD. Atoms are numbered by their lines in that point's own structure, and angles are in degrees.", "free_energies": "A free energy adds to each method's energy the zero-point and thermal terms of a rigid rotor and harmonic oscillator, with Grimme's free-rotor entropy for soft modes, at 1 mol/L. Each state is the lowest arrangement that was found for it, with no symmetry number or entropy of conformers, so values are for one bond. Changes of conformer and of hydrogen bonds, the moves of protons away from an intermediate's centre or within the reactants' and products' complexes, and a metal's uptake of water are all taken to be fast.", "barriers_and_rates": "The barrier is the largest rise in free energy along the path, from the separate reactants, their complex, or any intermediate that is reached before that rise's top. B3LYP-D4, with estimated thermal terms, judges which minima off the path are so reached. But where such a minimum seemed deep enough to raise the barrier, and its way in lay within about 30 kJ/mol of that top, ωB97M-V at 25 °C settles it for all methods. Every method's barrier is along the path that is lowest by ωB97M-V, which needn't be its own lowest. Rates are Eyring's, with no tunnelling or recrossing. The continuum is that of pure water at 25 °C at every temperature, which is a rough stand-in for a hot or concentrated bath, and its own entropy is counted in the energy. Bringing molecules together costs a gas's entropy here, so a barrier from the separate reactants probably grows too fast with temperature, by roughly 15 kJ/mol in 100 K, and these rates give no reliable activation energy."}, "known_errors": "These calculations missed their check against measurements, in every method. On 31 measured rates of molecules in water, ωB97M-V's barriers are 13 kJ/mol (17%) off on average, which is over a hundredfold in rate. It orders 49 of 53 clearly different pairs of molecules' rates rightly, but its differences are about as far off as the measured ones are large. Against 19 etch rates of Si, Ge and their compounds, each taken as one site's barrier, it's 27 kJ/mol (30%) off, and orders only 16 of 21 clear pairs rightly, so it doesn't predict selectivities. Its 22 activation energies are 30 kJ/mol (51%) too low on average. No molecule tested an oxidation, fluoride's attack on Si, or any bond of Si or Ge but Si–O, and nothing tested HfO₂, ZrO₂, a low-k film or any III–V compound but AlN. For Si–N bonds, ωB97M-V's barriers are 38 kJ/mol (40%) too low on average against six etch rates of silicon nitride, and they wrongly make it faster than silica in dilute HF. In our own tests, three new searches in place of the one, with an earlier and less thorough way of following them up, moved 102 barriers by 4 kJ/mol (6%) on average, 13 of them by over 10, and by at most 26. Converging and vibrating the structures again in a triple-zeta basis on every atom moved 21 smaller cases' barriers by 1.2 kJ/mol (1.4%) on average, and by at most 4. The forces leave out the grid's response. Adding it, on a finer grid, moved 34 structures' free energies by 0.3 kJ/mol on average (0.4% of a typical barrier), and by at most 3.", "separate_reactants": {"about": "The zero of every level is the cluster alone at 1 mol/L, and the etchant together with its waters at 1 mol/L, each in the continuum. The etchant's waters are arranged as in a further search, for forms with fewer hydrogen bonds, whose softer vibrations lower the free energy. ", "cluster": {"centre": "Si2", "centre's_charge": 1.75, "centre's_neighbours": [{"atoms": "Si2–N5", "group": "NH(Si), which leaves", "length_ang": 1.688, "bond_order": 0.81, "charge": -1.21, "hydrogen_bonds_accepted": 0}, {"atoms": "Si2–O1", "group": "OH", "length_ang": 1.632, "bond_order": 0.75, "charge": -0.9, "hydrogen_bonds_accepted": 0, "angle_from_the_leaving_atom": 106}, {"atoms": "Si2–O3", "group": "OH", "length_ang": 1.631, "bond_order": 0.77, "charge": -0.9, "hydrogen_bonds_accepted": 0, "angle_from_the_leaving_atom": 108}, {"atoms": "Si2–Cl4", "group": "Cl", "length_ang": 2.092, "bond_order": 0.81, "charge": -0.4, "hydrogen_bonds_accepted": 0, "angle_from_the_leaving_atom": 114}], "highest_filled_eV": -10.104, "lowest_empty_eV": 0.615}, "etchant_with_its_waters": {"molecules": "HO₂⁻ + 3 H₂O", "highest_filled_eV": -8.871, "imaginary_modes_counted_as_real_per_cm": ["54i"]}}, "mechanism": "associative: the centre takes a new group, and the bond breaks afterwards", "lowest_path_found": [{"point": "the reactants' complex", "molecules": "Si₂H₅NO₂Cl⁻ + H₂O₂ + 3 H₂O", "free_energy_at_25_C_kJ_per_mol": {"ωB97M-V": -12.9, "PBE0-D3(BJ)": -17.7, "r²SCAN-D4": -18.3, "LC-ωPBE-D3(BJ)": -9.6, "CCSD(T)": -12.1, "ωB97M-V in C-PCM": -20.9}, "energy_without_thermal_terms_by_ωB97M-V_kJ_per_mol": -86.8, "centre": "Si2", "centre's_charge": 1.7, "centre's_neighbours": [{"atoms": "Si2–N5", "group": "NH(Si), which leaves", "length_ang": 1.711, "bond_order": 0.76, "charge": -1.21, "hydrogen_bonds_accepted": 0}, {"atoms": "Si2–O1", "group": "O", "length_ang": 1.587, "bond_order": 0.92, "charge": -1.03, "hydrogen_bonds_accepted": 3, "angle_from_the_leaving_atom": 113}, {"atoms": "Si2–O3", "group": "OH", "length_ang": 1.646, "bond_order": 0.74, "charge": -0.93, "hydrogen_bonds_accepted": 0, "angle_from_the_leaving_atom": 109}, {"atoms": "Si2–Cl4", "group": "Cl", "length_ang": 2.134, "bond_order": 0.74, "charge": -0.45, "hydrogen_bonds_accepted": 0, "angle_from_the_leaving_atom": 107}], "imaginary_modes_counted_as_real_per_cm": ["31i"]}, {"point": "saddle 1", "what": "Between the two ends of its descents, Si2–O8 forms.", "unstable_mode_per_cm": "58i", "that_mode_mostly_changes": ["Si2–O8"], "free_energy_at_25_C_kJ_per_mol": {"ωB97M-V": 30.4, "PBE0-D3(BJ)": 31.5, "r²SCAN-D4": 24.0, "LC-ωPBE-D3(BJ)": 38.2, "CCSD(T)": 34.6, "ωB97M-V in C-PCM": 21.7}, "energy_without_thermal_terms_by_ωB97M-V_kJ_per_mol": -51.9, "centre": "Si2", "centre's_charge": 1.71, "centre's_neighbours": [{"atoms": "Si2–N5", "group": "NH(Si), which leaves", "length_ang": 1.71, "bond_order": 0.77, "charge": -1.2, "hydrogen_bonds_accepted": 0}, {"atoms": "Si2–O1", "group": "OH", "length_ang": 1.637, "bond_order": 0.76, "charge": -0.93, "hydrogen_bonds_accepted": 0, "angle_from_the_leaving_atom": 118}, {"atoms": "Si2–O3", "group": "OH", "length_ang": 1.637, "bond_order": 0.77, "charge": -0.94, "hydrogen_bonds_accepted": 0, "angle_from_the_leaving_atom": 118}, {"atoms": "Si2–Cl4", "group": "Cl", "length_ang": 2.135, "bond_order": 0.74, "charge": -0.43, "hydrogen_bonds_accepted": 0, "angle_from_the_leaving_atom": 101}, {"atoms": "Si2–O8", "group": "O(O)", "length_ang": 2.614, "bond_order": 0.13, "charge": -0.56, "hydrogen_bonds_accepted": 2, "angle_from_the_leaving_atom": 79}]}, {"point": "intermediate 1", "what": "an adduct", "molecules": "Si₂H₇NO₄Cl⁻ + 3 H₂O", "free_energy_at_25_C_kJ_per_mol": {"ωB97M-V": -23.0, "PBE0-D3(BJ)": -12.7, "r²SCAN-D4": -18.2, "LC-ωPBE-D3(BJ)": -10.2, "CCSD(T)": -19.6, "ωB97M-V in C-PCM": -36.8}, "energy_without_thermal_terms_by_ωB97M-V_kJ_per_mol": -107.3, "centre": "Si2", "centre's_charge": 1.76, "centre's_neighbours": [{"atoms": "Si2–N5", "group": "NH(Si), which leaves", "length_ang": 1.71, "bond_order": 0.79, "charge": -1.18, "hydrogen_bonds_accepted": 0}, {"atoms": "Si2–O1", "group": "OH", "length_ang": 1.667, "bond_order": 0.71, "charge": -0.87, "hydrogen_bonds_accepted": 1, "angle_from_the_leaving_atom": 122}, {"atoms": "Si2–O3", "group": "OH", "length_ang": 1.67, "bond_order": 0.69, "charge": -0.89, "hydrogen_bonds_accepted": 1, "angle_from_the_leaving_atom": 121}, {"atoms": "Si2–Cl4", "group": "Cl", "length_ang": 2.547, "bond_order": 0.36, "charge": -0.65, "hydrogen_bonds_accepted": 0, "angle_from_the_leaving_atom": 87}, {"atoms": "Si2–O8", "group": "O(O)", "length_ang": 1.76, "bond_order": 0.56, "charge": -0.56, "hydrogen_bonds_accepted": 1, "angle_from_the_leaving_atom": 92}]}, {"point": "saddle 2", "what": "Between the two ends of its descents, H20 moves from O9 to N5.", "unstable_mode_per_cm": "510i", "that_mode_mostly_changes": ["O9–H20", "N5–H20"], "free_energy_at_25_C_kJ_per_mol": {"ωB97M-V": 41.4, "PBE0-D3(BJ)": 36.8, "r²SCAN-D4": 28.3, "LC-ωPBE-D3(BJ)": 44.2, "CCSD(T)": 46.2, "ωB97M-V in C-PCM": 27.7}, "energy_without_thermal_terms_by_ωB97M-V_kJ_per_mol": -37.4, "centre": "Si2", "centre's_charge": 1.74, "centre's_neighbours": [{"atoms": "Si2–N5", "group": "NH₂(Si), which leaves", "length_ang": 1.816, "bond_order": 0.58, "charge": -1.03, "hydrogen_bonds_accepted": 0}, {"atoms": "Si2–O1", "group": "OH", "length_ang": 1.658, "bond_order": 0.75, "charge": -0.91, "hydrogen_bonds_accepted": 0, "angle_from_the_leaving_atom": 114}, {"atoms": "Si2–O3", "group": "OH", "length_ang": 1.667, "bond_order": 0.72, "charge": -0.9, "hydrogen_bonds_accepted": 0, "angle_from_the_leaving_atom": 114}, {"atoms": "Si2–Cl4", "group": "Cl", "length_ang": 2.326, "bond_order": 0.54, "charge": -0.59, "hydrogen_bonds_accepted": 0, "angle_from_the_leaving_atom": 90}, {"atoms": "Si2–O7", "group": "O(O)", "length_ang": 1.78, "bond_order": 0.54, "charge": -0.6, "hydrogen_bonds_accepted": 0, "angle_from_the_leaving_atom": 94}], "other_changing_bonds": [{"atoms": "N5–H20", "length_ang": 1.187, "bond_order": 0.54}, {"atoms": "O9–H20", "length_ang": 1.358, "bond_order": 0.31}]}, {"point": "intermediate 2", "what": "an adduct", "molecules": "Si₂H₇NO₄Cl⁻ + 3 H₂O", "free_energy_at_25_C_kJ_per_mol": {"ωB97M-V": 13.2, "PBE0-D3(BJ)": 12.2, "r²SCAN-D4": 5.7, "LC-ωPBE-D3(BJ)": 18.3, "CCSD(T)": 15.6, "ωB97M-V in C-PCM": 9.3}, "energy_without_thermal_terms_by_ωB97M-V_kJ_per_mol": -72.4, "centre": "Si2", "centre's_charge": 1.73, "centre's_neighbours": [{"atoms": "Si2–N5", "group": "NH₂(Si), which leaves", "length_ang": 1.907, "bond_order": 0.47, "charge": -0.97, "hydrogen_bonds_accepted": 0}, {"atoms": "Si2–O1", "group": "OH", "length_ang": 1.657, "bond_order": 0.72, "charge": -0.9, "hydrogen_bonds_accepted": 0, "angle_from_the_leaving_atom": 90}, {"atoms": "Si2–O3", "group": "OH", "length_ang": 1.669, "bond_order": 0.7, "charge": -0.89, "hydrogen_bonds_accepted": 1, "angle_from_the_leaving_atom": 90}, {"atoms": "Si2–Cl4", "group": "Cl", "length_ang": 2.34, "bond_order": 0.54, "charge": -0.56, "hydrogen_bonds_accepted": 0, "angle_from_the_leaving_atom": 178}, {"atoms": "Si2–O7", "group": "O(O)", "length_ang": 1.683, "bond_order": 0.72, "charge": -0.6, "hydrogen_bonds_accepted": 0, "angle_from_the_leaving_atom": 93}]}, {"point": "saddle 3", "what": "Between the two ends of its descents, H20 moves from O1 to O9.", "unstable_mode_per_cm": "489i", "that_mode_mostly_changes": ["O9–H20", "O1–H20"], "free_energy_at_25_C_kJ_per_mol": {"ωB97M-V": 34.8, "PBE0-D3(BJ)": 33.8, "r²SCAN-D4": 22.3, "LC-ωPBE-D3(BJ)": 38.2, "CCSD(T)": 39.3, "ωB97M-V in C-PCM": 30.8}, "energy_without_thermal_terms_by_ωB97M-V_kJ_per_mol": -47.7, "centre": "Si2", "centre's_charge": 1.69, "centre's_neighbours": [{"atoms": "Si2–N5", "group": "NH₂(Si), which leaves", "length_ang": 2.014, "bond_order": 0.4, "charge": -0.93, "hydrogen_bonds_accepted": 0}, {"atoms": "Si2–O1", "group": "OH", "length_ang": 1.631, "bond_order": 0.79, "charge": -0.96, "hydrogen_bonds_accepted": 1, "angle_from_the_leaving_atom": 87}, {"atoms": "Si2–O3", "group": "OH", "length_ang": 1.67, "bond_order": 0.71, "charge": -0.92, "hydrogen_bonds_accepted": 0, "angle_from_the_leaving_atom": 85}, {"atoms": "Si2–Cl4", "group": "Cl", "length_ang": 2.164, "bond_order": 0.7, "charge": -0.44, "hydrogen_bonds_accepted": 0, "angle_from_the_leaving_atom": 86}, {"atoms": "Si2–O8", "group": "O(O)", "length_ang": 1.764, "bond_order": 0.58, "charge": -0.59, "hydrogen_bonds_accepted": 0, "angle_from_the_leaving_atom": 171}], "other_changing_bonds": [{"atoms": "O1–H20", "length_ang": 1.138, "bond_order": 0.49}, {"atoms": "O9–H20", "length_ang": 1.299, "bond_order": 0.36}]}, {"point": "intermediate 3", "what": "an adduct", "molecules": "Si₂H₇NO₄Cl⁻ + 3 H₂O", "free_energy_at_25_C_kJ_per_mol": {"ωB97M-V": 20.4, "PBE0-D3(BJ)": 22.6, "r²SCAN-D4": 14.5, "LC-ωPBE-D3(BJ)": 29.5, "CCSD(T)": 26.0, "ωB97M-V in C-PCM": 11.7}, "energy_without_thermal_terms_by_ωB97M-V_kJ_per_mol": -63.4, "centre": "Si2", "centre's_charge": 1.72, "centre's_neighbours": [{"atoms": "Si2–N5", "group": "NH₂(Si), which leaves", "length_ang": 1.949, "bond_order": 0.43, "charge": -0.93, "hydrogen_bonds_accepted": 0}, {"atoms": "Si2–O1", "group": "O", "length_ang": 1.585, "bond_order": 0.95, "charge": -1.08, "hydrogen_bonds_accepted": 2, "angle_from_the_leaving_atom": 96}, {"atoms": "Si2–O3", "group": "OH", "length_ang": 1.667, "bond_order": 0.7, "charge": -0.91, "hydrogen_bonds_accepted": 0, "angle_from_the_leaving_atom": 88}, {"atoms": "Si2–Cl4", "group": "Cl", "length_ang": 2.489, "bond_order": 0.42, "charge": -0.65, "hydrogen_bonds_accepted": 0, "angle_from_the_leaving_atom": 170}, {"atoms": "Si2–O8", "group": "O(O)", "length_ang": 1.713, "bond_order": 0.66, "charge": -0.56, "hydrogen_bonds_accepted": 0, "angle_from_the_leaving_atom": 95}]}, {"point": "saddle 4", "what": "Between the two ends of its descents, Si2–N5 breaks.", "unstable_mode_per_cm": "181i", "that_mode_mostly_changes": ["Si2–N5"], "free_energy_at_25_C_kJ_per_mol": {"ωB97M-V": 23.5, "PBE0-D3(BJ)": 28.7, "r²SCAN-D4": 18.9, "LC-ωPBE-D3(BJ)": 32.2, "CCSD(T)": 27.6, "ωB97M-V in C-PCM": 19.4}, "energy_without_thermal_terms_by_ωB97M-V_kJ_per_mol": -54.9, "centre": "Si2", "centre's_charge": 1.68, "centre's_neighbours": [{"atoms": "Si2–N5", "group": "NH₂(Si), which leaves", "length_ang": 2.416, "bond_order": 0.2, "charge": -0.97, "hydrogen_bonds_accepted": 0}, {"atoms": "Si2–O1", "group": "O", "length_ang": 1.588, "bond_order": 0.93, "charge": -1.03, "hydrogen_bonds_accepted": 3, "angle_from_the_leaving_atom": 85}, {"atoms": "Si2–O3", "group": "OH", "length_ang": 1.659, "bond_order": 0.71, "charge": -0.9, "hydrogen_bonds_accepted": 0, "angle_from_the_leaving_atom": 79}, {"atoms": "Si2–Cl4", "group": "Cl", "length_ang": 2.124, "bond_order": 0.75, "charge": -0.42, "hydrogen_bonds_accepted": 0, "angle_from_the_leaving_atom": 83}, {"atoms": "Si2–O8", "group": "O(O)", "length_ang": 1.746, "bond_order": 0.59, "charge": -0.58, "hydrogen_bonds_accepted": 0, "angle_from_the_leaving_atom": 170}]}, {"point": "the products' complex", "molecules": "SiH₂O₄Cl⁻ + SiH₅N + 3 H₂O", "free_energy_at_25_C_kJ_per_mol": {"ωB97M-V": -17.8, "PBE0-D3(BJ)": -20.0, "r²SCAN-D4": -27.4, "LC-ωPBE-D3(BJ)": -11.1, "CCSD(T)": -17.7, "ωB97M-V in C-PCM": -25.2}, "energy_without_thermal_terms_by_ωB97M-V_kJ_per_mol": -94.3, "centre": "Si2", "centre's_charge": 1.72, "centre's_neighbours": [{"atoms": "Si2–N5", "group": "NH₂(Si), which leaves", "length_ang": 3.68, "bond_order": 0, "charge": -1.0, "hydrogen_bonds_accepted": 1}, {"atoms": "Si2–O1", "group": "O", "length_ang": 1.577, "bond_order": 0.96, "charge": -1.05, "hydrogen_bonds_accepted": 3}, {"atoms": "Si2–O3", "group": "OH", "length_ang": 1.626, "bond_order": 0.78, "charge": -0.94, "hydrogen_bonds_accepted": 0}, {"atoms": "Si2–Cl4", "group": "Cl", "length_ang": 2.1, "bond_order": 0.77, "charge": -0.41, "hydrogen_bonds_accepted": 0}, {"atoms": "Si2–O8", "group": "O(O)", "length_ang": 1.693, "bond_order": 0.64, "charge": -0.57, "hydrogen_bonds_accepted": 0}]}], "barrier": {"at_25_C_kJ_per_mol": {"ωB97M-V": 64.5, "PBE0-D3(BJ)": 54.5, "r²SCAN-D4": 46.6, "LC-ωPBE-D3(BJ)": 54.4, "CCSD(T)": 65.8, "ωB97M-V in C-PCM": 67.6}, "range_over_the_methods_kJ_per_mol": 21.0, "that_range_as_percent_of_ωB97M-V's_barrier": 33, "by_ωB97M-V_it_runs": "from intermediate 1 to saddle 2", "its_parts_by_ωB97M-V_kJ_per_mol": {"energy_in_a_vacuum": 94.8, "the_continuum": -24.9, "zero_point_energy": -10.2, "thermal_enthalpy": -4.5, "minus_T_times_entropy": 9.3}, "the_same_rise_by_the_structures'_B3LYP-D4_kJ_per_mol": 52.3}, "rates": [{"celsius": 25, "barrier_by_ωB97M-V_kJ_per_mol": 64.5, "log10_of_the_rate_per_second_with_1_mol_per_L_of_etchant": {"ωB97M-V": 1.5, "PBE0-D3(BJ)": 3.2, "r²SCAN-D4": 4.6, "LC-ωPBE-D3(BJ)": 3.3, "CCSD(T)": 1.3, "ωB97M-V in C-PCM": 1.0}, "log10_of_the_dilute_rate_constant_from_the_separate_reactants_by_ωB97M-V_L_per_mol_s": 5.5}, {"celsius": 80, "barrier_by_ωB97M-V_kJ_per_mol": 65.9, "log10_of_the_rate_per_second_with_1_mol_per_L_of_etchant": {"ωB97M-V": 3.1, "PBE0-D3(BJ)": 4.5, "r²SCAN-D4": 5.6, "LC-ωPBE-D3(BJ)": 4.4, "CCSD(T)": 2.9, "ωB97M-V in C-PCM": 2.6}}], "net_reaction": {"about": "That bond's reaction with the neutral reagent, between separate molecules in the continuum with no explicit water, each at 1 mol/L but for water, which is pure. Against eight measured equilibria, ωB97M-V's net reactions are 28 kJ/mol (109%) too favourable for the four in which HF replaces a borate's OH, and 6 (47%) off on average for the rest.", "smiles": "OO + O[Si](O)(Cl)N[SiH3] >> N[SiH3] + OO[Si](O)(O)Cl", "free_energy_at_25_C_kJ_per_mol": {"ωB97M-V": -5.3, "PBE0-D3(BJ)": -1.2, "r²SCAN-D4": -10.8, "LC-ωPBE-D3(BJ)": 1.4, "CCSD(T)": -5.3, "ωB97M-V in C-PCM": -9.9}, "energy_without_thermal_terms_by_ωB97M-V_kJ_per_mol": -1.3}, "other_saddles_or_held_points": {"about": "These are the structures' own B3LYP-D4 energies, with no thermal terms, above the reactants' complex. None is on the paths above.", "list": [{"between": ["intermediate 3", "intermediate 1"], "is_a_saddle": true, "energy_kJ_per_mol": 85.2, "changing_bonds_ang": ["N–H 1.23", "O–H 1.30"]}]}, "starts_in_the_search": 9140, "series": ["Si(OH)₂R–NHSiH₃, in which what changes is the group R on the centre", "SiCl(OH)₂–NHSiH₃ with each etchant"], "structures_ang": {"the separate cluster": ["O 1.765 0.213 0.268", "Si 0.550 0.442 -0.798", "O 0.817 -0.125 -2.304", "Cl 0.283 2.509 -0.977", "N -0.790 -0.360 -0.156", "Si -1.158 -0.735 1.505", "H 2.536 0.800 0.277", "H 1.335 0.393 -2.939", "H -1.511 -0.622 -0.831", "H -2.620 -0.955 1.602", "H -0.752 0.394 2.377", "H -0.455 -1.956 1.975"], "the reactants' complex": ["O -0.818 0.122 0.037", "Si -0.182 1.254 -0.877", "O 0.775 2.314 -0.057", "Cl -1.757 2.466 -1.653", "N 0.682 0.627 -2.214", "Si 0.613 -0.973 -2.875", "O -1.075 1.027 2.495", "O 0.181 1.736 2.588", "O 1.830 -0.309 3.000", "O 0.675 -1.816 1.074", "O -3.088 -1.158 -0.548", "H -1.044 0.649 1.557", "H 0.646 2.267 0.921", "H 1.254 1.291 -2.739", "H 1.358 -0.964 -4.158", "H 1.229 -1.984 -1.974", "H -0.786 -1.405 -3.122", "H 0.829 1.004 2.816", "H 1.690 -0.755 3.849", "H 1.463 -0.929 2.314", "H 1.265 -2.146 0.379", "H 0.121 -1.108 0.632", "H -2.249 -0.656 -0.351", "H -3.612 -0.553 -1.093"], "saddle 1": ["O 2.016 0.793 -1.631", "Si 0.713 -0.196 -1.700", "O 1.009 -1.768 -1.357", "Cl 0.455 -0.299 -3.816", "N -0.798 0.451 -1.230", "Si -2.176 0.978 -2.134", "O 0.992 -1.600 1.262", "O 0.958 -0.183 0.903", "O 3.348 0.701 0.754", "O -0.861 0.866 2.480", "O -1.630 -1.743 2.110", "H 2.556 0.822 -0.801", "H 1.033 -1.948 -0.377", "H -0.898 0.510 -0.217", "H -2.809 -0.112 -2.922", "H -1.855 2.077 -3.080", "H -3.166 1.477 -1.145", "H 0.068 -1.769 1.579", "H 3.409 1.548 1.220", "H 2.423 0.331 0.973", "H -0.120 0.535 1.877", "H -1.342 1.523 1.955", "H -1.768 -2.208 2.950", "H -1.556 -0.787 2.351"], "intermediate 1": ["O -1.942 -0.799 -0.863", "Si -0.417 -0.284 -0.430", "O 0.731 -1.487 -0.281", "Cl 0.069 -0.454 -2.925", "N 0.052 1.357 -0.549", "Si 0.654 2.388 -1.802", "O -0.915 -1.402 1.941", "O -0.783 -0.116 1.284", "O -3.503 -1.717 1.185", "O 1.678 0.701 2.546", "O 3.192 -0.265 0.312", "H -2.026 -1.015 -1.805", "H 0.616 -1.961 0.563", "H 0.026 1.830 0.356", "H -0.301 2.642 -2.907", "H 1.955 1.967 -2.374", "H 0.884 3.694 -1.120", "H -1.882 -1.602 1.816", "H -3.130 -1.443 0.314", "H -3.770 -2.642 1.067", "H 0.792 0.471 2.201", "H 2.282 0.430 1.823", "H 3.350 0.433 -0.342", "H 2.386 -0.727 -0.010"], "saddle 2": ["O 1.232 0.747 -2.266", "Si -0.186 1.145 -1.504", "O -1.357 2.267 -1.888", "Cl -1.269 -0.283 -2.988", "N -0.626 0.044 -0.128", "Si -2.174 0.335 0.715", "O 0.555 2.370 -0.446", "O 1.919 2.063 -0.044", "O 1.270 0.174 1.562", "O -0.272 -2.887 -0.366", "O 1.749 -2.411 1.421", "H 1.977 1.149 -1.776", "H -1.192 3.137 -1.489", "H -0.600 -0.951 -0.420", "H -3.308 0.150 -0.213", "H -2.143 1.714 1.245", "H -2.247 -0.646 1.820", "H 1.770 1.360 0.685", "H 0.954 0.466 2.430", "H 0.223 0.108 0.699", "H 0.462 -2.788 0.293", "H -0.986 -3.325 0.121", "H 1.625 -1.415 1.515", "H 2.625 -2.525 1.023"], "intermediate 2": ["O 0.723 1.314 1.916", "Si 0.800 -0.097 1.049", "O 0.182 -1.502 1.705", "Cl 2.892 -0.596 1.970", "N -0.893 0.281 0.256", "Si -1.898 1.660 0.814", "O 1.597 -0.125 -0.432", "O 0.829 0.268 -1.626", "O 1.223 2.892 -1.664", "O -1.039 -3.226 -0.249", "O 0.055 -2.067 -2.523", "H 1.496 1.518 2.461", "H 0.824 -2.019 2.215", "H -1.457 -0.577 0.235", "H -1.194 2.912 0.483", "H -3.169 1.577 0.057", "H -2.167 1.519 2.258", "H -0.645 -2.834 -1.064", "H 0.713 3.221 -0.909", "H 1.070 1.901 -1.660", "H -0.622 -2.726 0.479", "H -0.556 0.413 -0.746", "H 0.846 -2.545 -2.811", "H 0.387 -1.163 -2.214"], "saddle 3": ["O 0.087 0.333 0.319", "Si -0.082 0.925 -1.191", "O -1.020 0.130 -2.321", "Cl 1.223 2.502 -1.894", "N 1.373 -0.350 -1.750", "Si 2.786 -0.487 -0.635", "O -2.468 1.684 -0.312", "O -1.225 2.227 -0.860", "O -1.449 1.160 2.015", "O -0.468 -2.291 0.756", "O -1.939 -1.302 3.003", "H -2.211 1.554 0.661", "H -1.910 0.503 -2.407", "H 0.917 -1.268 -1.820", "H 2.475 -1.544 0.344", "H 3.949 -0.884 -1.461", "H 3.047 0.811 0.009", "H 1.671 -0.134 -2.708", "H -1.083 1.899 2.522", "H -0.571 0.753 1.148", "H 0.371 -2.722 0.974", "H -0.222 -1.348 0.567", "H -1.786 -0.355 2.737", "H -1.463 -1.798 2.305"], "intermediate 3": ["O 0.116 0.411 -1.370", "Si 0.815 1.008 -0.080", "O 0.293 2.404 0.668", "Cl 2.323 2.493 -1.391", "N -0.246 0.013 1.218", "Si -1.934 0.612 1.470", "O 2.308 -0.668 1.447", "O 2.324 0.380 0.436", "O -0.273 -2.147 -1.502", "O -1.658 1.847 -2.688", "O 1.938 -2.814 -0.094", "H 2.208 -1.498 0.894", "H 0.669 3.207 0.275", "H -0.268 -0.965 0.905", "H -2.450 1.139 0.194", "H -2.737 -0.551 1.908", "H -1.890 1.637 2.528", "H 0.255 -0.024 2.114", "H -1.106 -2.336 -1.046", "H -0.166 -1.136 -1.462", "H -0.977 1.312 -2.177", "H -2.406 1.926 -2.078", "H 1.095 -2.638 -0.594", "H 1.768 -3.614 0.425"], "saddle 4": ["O -0.388 0.024 1.005", "Si -0.372 1.051 -0.206", "O -1.019 0.644 -1.678", "Cl 1.182 2.499 -0.254", "N 1.359 -0.381 -1.095", "Si 1.680 -0.260 -2.818", "O -2.838 1.757 0.376", "O -1.492 2.309 0.256", "O -2.256 0.565 2.753", "O -0.458 -2.578 0.470", "O 1.807 -0.445 2.456", "H -2.819 1.369 1.292", "H -1.821 1.143 -1.899", "H 2.167 -0.188 -0.499", "H 0.661 -1.055 -3.536", "H 1.634 1.157 -3.241", "H 3.027 -0.794 -3.159", "H 1.001 -1.300 -0.816", "H -2.764 -0.242 2.922", "H -1.492 0.280 2.158", "H -0.452 -1.604 0.696", "H 0.160 -2.979 1.098", "H 1.005 -0.255 1.893", "H 2.488 -0.719 1.825"], "the products' complex": ["O -0.469 0.546 0.878", "Si -0.380 1.553 -0.333", "O -0.354 0.901 -1.822", "Cl 1.267 2.844 -0.157", "N 0.849 -1.539 -1.904", "Si 2.534 -1.380 -1.482", "O -2.898 2.076 -0.383", "O -1.596 2.731 -0.319", "O -2.771 1.068 2.118", "O -0.840 -2.088 0.577", "O 1.546 0.094 2.584", "H -3.033 1.797 0.567", "H 0.089 -0.003 -1.913", "H 0.259 -1.971 -1.180", "H 3.240 -2.672 -1.272", "H 3.212 -0.648 -2.579", "H 2.606 -0.595 -0.227", "H 0.658 -1.994 -2.799", "H -2.638 1.717 2.825", "H -1.854 0.820 1.809", "H -1.776 -2.220 0.368", "H -0.737 -1.101 0.678", "H 0.809 0.279 1.940", "H 2.276 -0.215 2.028"]}, "run_times": ["search by a learned potential (OrbMol-v2) plus a model of solvation (24 atoms): 465 s on 32 vCPUs (AMD EPYC).", "convergence of saddles, with the descents to their ends, by B3LYP-D4 in C-PCM water, in PySCF, 5 runs (24 atoms): 485 to 641 s each on 8 vCPUs (AMD EPYC, Intel Xeon).", "relaxation of the lowest candidates by B3LYP-D4 in C-PCM water, in PySCF, 5 runs (24 atoms): 315 to 548 s each on 8 vCPUs (AMD EPYC).", "vibrations by B3LYP-D4 in C-PCM water, in PySCF, 9 runs (24 atoms): 598 to 995 s each on 16 vCPUs (AMD EPYC, Intel Xeon).", "def2-TZVPD single points in PySCF, in four functionals in SMD water, and in ωB97M-V also in C-PCM and a vacuum, 15 runs (4 to 24 atoms): 22 to 1,309 s each on 4 vCPUs (AMD EPYC, Intel Xeon).", "search by a learned potential (OrbMol-v2) plus a model of solvation, 2 runs (12 atoms): 106 to 329 s each on 16 vCPUs (AMD EPYC).", "relaxation of the lowest candidates by B3LYP-D4 in C-PCM water, in PySCF, 5 runs (4 to 12 atoms): 19 to 201 s each on 4 vCPUs (AMD EPYC).", "vibrations by B3LYP-D4 in C-PCM water, in PySCF, 5 runs (4 to 12 atoms): 13 to 288 s each on 4 vCPUs (AMD EPYC, Intel Xeon).", "search by a learned potential (OrbMol-v2) plus a model of solvation, 3 runs (4 to 9 atoms): 22 to 130 s each on 4 vCPUs (AMD EPYC)."]}